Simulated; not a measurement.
{"formula": "BaGeO3", "space_group": "P-62m", "property": "refractive index and optical absorption", "method": {"name": "r²SCAN by independent particles, moved to HSE06's gap, without excitons, local fields, phonons or spin–orbit coupling", "program": "dft", "known_error": "In our tests on 54 crystals with direct gaps over 1.2 eV, it missed the refractive index measured below the gap by 3% on average, while Abbe numbers were about a quarter too high, and absorption near the edge was often only half the measured."}, "notes": ["The remaining notes are on the crystal's structure and ground state.", "The gap in r²SCAN is typically 20 to 30% too narrow, by our tests."], "caution": "The crystal's structure or ground state is in some doubt; see the notes after the results.", "structure": {"cell": {"a": 7.327, "c": 5.81}, "sites": [["Ba", "3f", 0.3365, 0, 0], ["Ge", "3g", 0.7412, 0, 0.5], ["O", "3g", 0.229, 0, 0.5], ["O", "6i", 0.6428, 0, 0.2316]], "relaxed_in": "r²SCAN", "starting_structure": "a calculated one from the Alexandria database"}, "values": {"refractive_index_at_long_wavelengths": 1.72, "electronic_permittivity": 2.95, "refractive_index_at_589_nm": 1.74, "refractive_index_at_589_nm_by_polarisation": {"across c": 1.72, "along c": 1.78}, "birefringence_at_long_wavelengths": 0.062, "birefringence_at_589_nm": 0.066, "abbe_number": 45, "onset_of_direct_absorption_at_1_per_μm_eV": 5.48, "onset_above_band_gap_eV": 0.46, "onset_of_direct_absorption_at_10_per_μm_eV": 6.15, "direct_absorption_at_589_nm_per_μm": 0, "efficiency_of_an_ideal_solar_cell_0.5_μm_thick_by_direct_absorption_percent": 0.0}, "measured": ["Measured on BaGeO3 (hexagonal): refractive index 1.726 (at 589 nm, greatest principal value).", "Measured on BaGeO3 (hexagonal): refractive index 1.678 (at 589 nm, least principal value)."], "ground_state": {"method": "r²SCAN", "program": "dft", "energy_above_hull_meV_per_atom": 77, "magnetic_order": "none"}, "notes_on_the_results": {"notes": ["Every transition is moved up by 1.09 eV, which makes the least direct gap 5.02 eV, as in HSE06. That is also its band gap.", "The transition across r²SCAN's least direct gap, at Γ, is forbidden or nearly so: its Kane energy 2|p|²/m is under 0.01 eV. The first transition at that point whose mean Kane energy is 1 eV or more lies 0.35 eV higher.", "Direct absorption that is under 1 per μm, but can still matter in a thick piece, begins at the least direct gap of 5.02 eV.", "Some polarisation reaches 1 per μm at 5.38 eV, and at 5.85 eV all of them do, a spread of 0.47 eV. By axis, it is first reached at 5.85 eV across c and 5.38 eV along c.", "Up to 12 eV, the mean ε₂, smoothed by 0.1 eV, has peaks of 3.2 at 7.9 eV, 3.0 at 9.4 eV and 3.0 at 11.5 eV.", "The onsets share the error of HSE06's gap. In our tests on crystals other than halides to which it gave 4 to 6 eV, HSE06 missed 14 measured band gaps by 0.4 eV on average, nearly always too narrow, and 28 edges of absorption by as much, either way.", "The remaining notes are on the crystal's structure and ground state.", "The crystal lies 77 meV per atom above another structure of this formula, one from OQMD in space group C2/c.", "Another structure of this formula, one from the Materials Project in space group P2_12_12_1, lies 62 meV per atom below the crystal."]}, "run_times": {"this_property": ["HSE06 single point with band energies (15 atoms, 36 k-points, bands at 2 k-points): 24 s on 16 vCPUs (AMD EPYC).", "r²SCAN single point with independent-particle optics (15 atoms, 80 k-points, 132 bands, k·p interpolation between the k-points): 46 s on 4 vCPUs (AMD EPYC).", "r²SCAN single point with independent-particle optics (15 atoms, 80 k-points, 1 k-point for the optics, 45 empty bands): 18 s on 4 vCPUs (AMD EPYC).", "Together these used 11 vCPU-minutes."]}}